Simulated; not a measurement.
{"material": "amorphous SiO₂/largely crystalline HfO₂ with an oxide layer of 50% Sc and 50% V", "family": "dipole layers between amorphous silica and largely crystalline hafnia", "design": {"dopant": "Sc", "codopant": "V", "share": 50}, "added_cations_1e14_per_cm2": {"Sc": 3.63, "V": 3.63}, "method": "Learned potentials made this structure. NEP89 quenched the two films, and PET-MAD relaxed them, and then, with every mass set to 25 u, melted the middle of the stack at 5000 K, held it at 3200 K for 4.5 ps, cooled it to 1400 K in 9 ps and then to 100 K, and relaxed it. r²SCAN at 500 eV (PAW, Γ point, dipole correction) then relaxed it for up to 12 steps, towards 0.12 eV/Å. Atoms tagged 0 stayed where the potentials put them, and those tagged 2 moved as one body. The undoped stacks' and crystalline oxides' values were calculated beforehand in the DFT code, with the same PAW files. A threshold shift is the vacuum step of a blank, which is the same stack with a layer of HfO₂, less this stack's.", "check_against_measurements": "This method missed its check: for six elements, differences between mean shifts were 0.32 V off, where 0.25 was allowed and predicting no change gives 0.44. That supports a large change's direction, and not its size. The other quantities are unchecked. Measured with Sc alone, in other stacks: −0.05 V for a whole film of its oxide, with fixed charge taken out (Adachi et al., ECS Transactions 11(4), 157, 2007). No measured shift was compared for V.", "limits": "There is no silicon channel, gate metal or fixed charge, and the layer was put at the interface by hand. The potentials have no explicit long-range electrostatics. PET-MAD's energies favour large dipoles more than r²SCAN's do, so it probably exaggerates differences between layers. The slab's free faces can set its gap. The melt's height is fixed by an assumed volume for each oxide, which the added thickness mostly repeats.", "note": "This is one small glass. Its step scatters from glass to glass by 0.6 to 1.2 V, depending on the layer, so only the mean of many is a prediction. A state's shares are as the DFT code divides it among the atoms, and another division would give other shares.", "zero_of_the_shifts": "The blank only adds HfO₂ to HfO₂, which should shift nothing, yet its vacuum step lies 0.26 ± 0.05 V from that of the stack with no layer, for an unknown cause. So the zero of these shifts is unsure by about that much, and those from the blank were mostly more negative than the measured ones. This layer's mean shift is negative from the blank and positive from the stack with no layer, so the calculation doesn't show which way it moves a threshold.", "threshold_shift_of_all_cells_V": {"mean": -0.174, "standard_error": 0.071, "cells": 126, "mean_from_the_stack_with_no_layer": 0.092}, "r2SCAN": {"vacuum_step_hafnia_less_silica_eV": -1.921, "slab_gap_eV": 1.994, "highest_filled_state_shares": {"Si": 0.03, "O": 0.95, "Hf": 0.0, "Sc": 0.01, "V": 0.0}, "lowest_empty_state_shares": {"Si": 0.01, "O": 0.26, "Hf": 0.0, "Sc": 0.01, "V": 0.72}, "threshold_shift_V": 0.227, "largest_force_left_eV_per_angstrom": 0.087, "dopants": {"Sc": {"effective_coordination_number": 4.85, "oxygen_bond_angstrom": 2.066, "share_of_its_oxygens_on_Si": 0.32, "share_of_its_oxygens_on_Hf": 0.53}, "V": {"effective_coordination_number": 3.87, "oxygen_bond_angstrom": 1.729, "share_of_its_oxygens_on_Si": 0.27, "share_of_its_oxygens_on_Hf": 0.4}}, "Si_O_Si_bridges": 41, "oxygens_on_one_Si": 14, "O_O_bonds": 0}, "structure_from_the_learned_potentials": {"cell_angstrom": [10.5, 10.5, 29.0], "elements": "Si O O O O O Si O O O O O Si Si O Si O O O Si O O O Si O Si Si Si O O Si Si O Si Si Si O O O Si Si O Si O O Si O O O O O Si O Si O O O O Si O Si O Si O O O O O O O O O O O O O O O Hf Hf O O O O O Hf Hf Hf Hf O O O O O O O Hf O Hf Hf O Hf O Hf Hf O O O O O Hf O O O O O O Hf O O O Hf O O Hf Hf O Hf O O Hf O Hf Hf O Hf O O O O O O Hf Hf O Sc V O O V V Sc O O O O O O O O Sc O O V O Sc O O", "tags": "110111110011111110000100100001110110001000001000001010101010001011100111111222121221212111212211212222212221112112122112121111122212212211122211111111111111111111111111", "positions_angstrom": [[9.272, 2.204, 11.648], [9.89, 5.931, 16.202], [5.498, 1.942, 7.639], [6.157, 6.825, 10.749], [7.651, 2.317, 11.694], [3.724, 7.722, 9.866], [2.55, 6.748, 9.298], [3.039, 3.276, 14.535], [8.62, 5.064, 6.54], [3.021, 6.167, 7.846], [7.297, 10.37, 14.183], [7.397, 4.768, 11.344], [5.208, 8.058, 10.391], [6.605, 3.532, 12.02], [7.343, 4.922, 16.28], [8.542, 0.881, 14.28], [10.183, 8.627, 13.019], [2.45, 4.68, 5.637], [6.457, 4.384, 7.868], [3.416, 8.642, 6.101], [3.221, 0.674, 7.279], [8.166, 5.917, 9.095], [1.993, 8.897, 6.896], [6.089, 3.212, 6.817], [8.301, 2.127, 15.252], [8.752, 9.887, 7.162], [2.376, 6.126, 6.331], [6.188, 8.374, 7.651], [5.011, 3.895, 5.814], [3.748, 1.528, 9.731], [2.67, 4.872, 11.825], [3.898, 2.23, 11.191], [9.232, 0.253, 5.862], [7.642, 6.158, 10.608], [6.178, 4.98, 17.359], [0.744, 7.982, 7.423], [3.233, 3.182, 7.632], [9.786, 8.64, 7.334], [1.167, 7.565, 8.962], [7.53, 5.58, 7.656], [8.826, 3.444, 6.441], [0.48, 1.343, 7.48], [0.002, 1.269, 5.92], [3.533, 9.895, 5.07], [2.371, 5.594, 10.389], [3.462, 3.5, 6.033], [7.404, 2.807, 5.969], [4.726, 8.61, 7.034], [8.807, 0.345, 8.481], [3.287, 2.171, 5.126], [6.099, 8.822, 16.668], [3.953, 1.818, 8.181], [9.436, 1.112, 12.885], [2.821, 0.724, 5.673], [2.714, 3.265, 11.484], [9.991, 2.781, 5.513], [5.289, 3.016, 11.2], [9.069, 2.975, 7.983], [9.154, 7.328, 12.79], [6.768, 6.92, 7.233], [9.789, 1.638, 8.54], [0.836, 6.633, 6.493], [0.005, 4.562, 13.252], [7.237, 9.408, 6.988], [5.008, 9.014, 11.724], [9.942, 1.816, 10.182], [9.949, 3.612, 12.051], [3.229, 7.18, 5.42], [1.272, 0.677, 5.159], [8.837, 7.076, 11.218], [6.177, 3.889, 13.525], [6.044, 8.79, 9.21], [4.716, 4.967, 16.628], [6.303, 3.598, 18.335], [8.948, 1.847, 20.258], [10.156, 5.345, 23.881], [2.099, 5.35, 23.92], [7.667, 3.602, 22.112], [2.39, 1.713, 18.315], [0.951, 0.095, 23.501], [8.995, 8.882, 20.255], [10.193, 3.594, 21.923], [2.1, 8.844, 23.92], [0.765, 7.581, 17.896], [4.9, 5.356, 23.862], [10.318, 0.106, 19.744], [3.531, 8.849, 22.385], [10.247, 3.739, 19.664], [2.701, 5.28, 17.57], [3.762, 8.841, 20.226], [4.902, 1.856, 23.863], [0.778, 8.452, 15.402], [10.193, 7.096, 21.924], [4.942, 7.101, 21.903], [9.228, 5.414, 20.294], [6.257, 1.828, 20.149], [8.784, 5.352, 22.408], [8.836, 7.393, 18.219], [8.783, 1.852, 22.407], [0.951, 7.097, 23.502], [7.669, 7.104, 22.112], [6.192, 0.104, 23.495], [4.9, 8.854, 23.859], [2.37, 8.853, 18.52], [0.952, 3.596, 23.502], [2.413, 0.096, 22.102], [4.94, 3.6, 21.907], [3.718, 0.048, 18.408], [2.461, 5.991, 15.777], [1.062, 4.995, 18.869], [6.193, 3.603, 23.495], [8.801, 0.145, 18.294], [6.238, 8.801, 19.564], [7.34, 5.354, 23.925], [3.694, 1.763, 20.224], [2.415, 3.6, 22.105], [10.156, 8.853, 23.879], [6.61, 8.514, 14.719], [0.93, 2.014, 19.689], [2.102, 1.846, 23.92], [8.489, 8.346, 16.04], [6.193, 7.104, 23.492], [4.157, 5.28, 20.31], [1.006, 8.836, 20.077], [4.935, 7.097, 19.754], [7.654, 1.905, 18.664], [1.16, 0.008, 18.165], [3.532, 1.849, 22.388], [7.343, 1.856, 23.93], [7.665, 0.106, 22.113], [4.861, 3.416, 19.818], [7.34, 8.855, 23.926], [3.531, 5.351, 22.387], [5.162, 0.084, 19.826], [2.412, 7.099, 22.1], [8.783, 8.855, 22.406], [3.206, 8.884, 16.567], [0.009, 3.742, 14.627], [3.429, 3.493, 18.378], [4.94, 0.102, 21.906], [10.16, 1.846, 23.876], [10.191, 0.093, 21.921], [10.163, 7.247, 19.764], [7.566, 9.032, 18.036], [1.416, 5.151, 12.778], [4.643, 10.272, 16.568], [0.462, 9.67, 14.28], [9.639, 5.934, 13.441], [3.359, 6.962, 18.472], [3.994, 9.846, 12.88], [2.145, 2.151, 15.315], [3.094, 7.66, 15.024], [4.784, 9.838, 14.407], [2.622, 8.942, 13.219], [3.934, 5.411, 12.635], [6.262, 0.469, 18.001], [5.031, 7.129, 14.606], [3.368, 1.364, 16.284], [9.098, 3.268, 18.032], [7.724, 7.61, 13.443], [9.016, 3.837, 15.994], [1.386, 2.768, 16.774], [3.769, 0.954, 12.249], [9.893, 7.462, 16.653], [6.165, 6.187, 18.477], [4.773, 4.994, 14.375], [1.532, 0.668, 14.384], [9.679, 10.401, 15.071]]}, "structure_after_r2SCAN": {"cell_angstrom": [10.5, 10.5, 29.0], "elements": "Si O O O O O Si O O O O O Si Si O Si O O O Si O O O Si O Si Si Si O O Si Si O Si Si Si O O O Si Si O Si O O Si O O O O O Si O Si O O O O Si O Si O Si O O O O O O O O O O O O O O O Hf Hf O O O O O Hf Hf Hf Hf O O O O O O O Hf O Hf Hf O Hf O Hf Hf O O O O O Hf O O O O O O Hf O O O Hf O O Hf Hf O Hf O O Hf O Hf Hf O Hf O O O O O O Hf Hf O Sc V O O V V Sc O O O O O O O O Sc O O V O Sc O O", "tags": "110111110011111110000100100001110110001000001000001010101010001011100111111222121221212111212211212222212221112112122112121111122212212211122211111111111111111111111111", "positions_angstrom": [[9.403, 2.223, 11.609], [10.554, 5.729, 16.064], [5.498, 1.942, 7.639], [6.359, 6.858, 10.746], [7.792, 2.314, 11.518], [3.831, 7.657, 9.88], [2.595, 6.758, 9.29], [3.433, 3.202, 14.359], [8.62, 5.064, 6.54], [3.021, 6.167, 7.846], [7.587, 10.358, 14.44], [7.558, 4.808, 11.391], [5.326, 8.005, 10.35], [6.76, 3.507, 11.917], [7.913, 4.89, 16.009], [8.89, 0.805, 14.418], [10.681, 8.537, 12.755], [2.45, 4.68, 5.637], [6.457, 4.384, 7.868], [3.416, 8.642, 6.101], [3.221, 0.674, 7.279], [8.239, 5.874, 9.054], [1.993, 8.897, 6.896], [6.089, 3.212, 6.817], [8.795, 1.873, 15.637], [8.752, 9.887, 7.162], [2.376, 6.126, 6.331], [6.188, 8.374, 7.651], [5.011, 3.895, 5.814], [3.809, 1.503, 9.735], [2.854, 4.881, 11.764], [4.078, 2.258, 11.144], [9.232, 0.253, 5.862], [7.825, 6.149, 10.58], [6.78, 4.853, 17.116], [0.744, 7.982, 7.423], [3.233, 3.182, 7.632], [9.786, 8.64, 7.334], [1.215, 7.587, 8.969], [7.53, 5.58, 7.656], [8.826, 3.444, 6.441], [0.48, 1.343, 7.48], [0.002, 1.269, 5.92], [3.533, 9.895, 5.07], [2.448, 5.568, 10.344], [3.462, 3.5, 6.033], [7.404, 2.807, 5.969], [4.726, 8.61, 7.034], [8.807, 0.345, 8.481], [3.287, 2.171, 5.126], [6.606, 8.566, 16.549], [3.953, 1.818, 8.181], [9.527, 1.257, 12.954], [2.821, 0.724, 5.673], [2.884, 3.266, 11.469], [9.991, 2.781, 5.513], [5.447, 3.075, 11.043], [9.069, 2.975, 7.983], [9.534, 7.333, 12.58], [6.768, 6.92, 7.233], [9.789, 1.638, 8.54], [0.836, 6.633, 6.493], [0.194, 4.561, 13.107], [7.237, 9.408, 6.988], [5.186, 9.048, 11.616], [10.059, 1.766, 10.164], [10.096, 3.657, 11.897], [3.229, 7.18, 5.42], [1.272, 0.677, 5.159], [9.137, 6.99, 11.05], [6.345, 3.717, 13.45], [6.097, 8.803, 9.192], [5.289, 4.848, 16.456], [6.927, 3.438, 18.023], [9.633, 1.65, 19.986], [10.881, 5.168, 23.635], [2.824, 5.174, 23.674], [8.392, 3.426, 21.866], [3.043, 1.559, 18.126], [1.676, -0.081, 23.255], [9.716, 8.703, 20.034], [10.918, 3.418, 21.677], [2.825, 8.668, 23.674], [1.425, 7.452, 17.608], [5.625, 5.18, 23.616], [10.957, -0.098, 19.516], [4.256, 8.673, 22.14], [10.924, 3.583, 19.476], [3.334, 5.172, 17.39], [4.461, 8.693, 19.989], [5.627, 1.68, 23.618], [1.279, 8.266, 15.16], [10.918, 6.92, 21.678], [5.667, 6.925, 21.657], [9.882, 5.244, 20.081], [6.961, 1.671, 19.824], [9.509, 5.176, 22.162], [9.507, 7.215, 18.034], [9.508, 1.676, 22.162], [1.676, 6.921, 23.256], [8.394, 6.928, 21.866], [6.917, -0.072, 23.249], [5.626, 8.677, 23.614], [3.045, 8.711, 18.294], [1.677, 3.42, 23.256], [3.138, -0.08, 21.856], [5.666, 3.423, 21.661], [4.392, -0.096, 18.183], [3.09, 5.826, 15.561], [1.687, 4.975, 18.739], [6.918, 3.427, 23.249], [9.463, -0.069, 18.052], [6.935, 8.635, 19.37], [8.066, 5.178, 23.679], [4.403, 1.602, 19.982], [3.14, 3.423, 21.859], [10.881, 8.676, 23.634], [6.988, 8.36, 14.584], [1.621, 1.887, 19.484], [2.827, 1.669, 23.674], [9.054, 8.127, 15.853], [6.918, 6.928, 23.246], [4.849, 5.118, 20.058], [1.705, 8.621, 19.844], [5.618, 6.952, 19.525], [8.362, 1.718, 18.316], [1.824, -0.137, 17.979], [4.257, 1.673, 22.142], [8.068, 1.679, 23.684], [8.39, -0.071, 21.868], [5.543, 3.256, 19.554], [8.065, 8.679, 23.68], [4.256, 5.175, 22.142], [5.87, -0.077, 19.58], [3.137, 6.923, 21.855], [9.508, 8.679, 22.16], [3.776, 8.803, 16.334], [0.242, 3.63, 14.398], [4.025, 3.364, 18.18], [5.665, -0.074, 21.661], [10.885, 1.67, 23.63], [10.916, -0.084, 21.675], [10.896, 7.018, 19.518], [8.194, 8.835, 17.784], [1.62, 5.174, 12.739], [5.294, 10.186, 16.361], [0.963, 9.505, 14.06], [9.855, 5.947, 13.347], [4.037, 6.835, 18.241], [4.279, 9.882, 12.796], [2.692, 1.978, 15.161], [3.54, 7.588, 14.816], [5.19, 9.694, 14.224], [2.9, 8.951, 13.114], [4.138, 5.444, 12.526], [6.933, 0.256, 17.729], [5.455, 7.018, 14.416], [3.991, 1.252, 16.06], [9.742, 3.204, 17.893], [8.15, 7.852, 13.167], [9.539, 3.772, 15.918], [1.919, 2.571, 16.596], [4.091, 1.028, 12.264], [10.492, 7.279, 16.462], [6.829, 6.038, 18.246], [4.979, 4.902, 14.269], [1.981, 0.575, 14.244], [10.141, 10.22, 14.808]]}, "run_times": ["melt and quench of 2 cells with the learned potential PET-MAD, 64 runs (168 atoms): 1,994 to 5,073 s each on 4 vCPUs (AMD EPYC, Intel Xeon).", "r²SCAN relaxation, 128 runs (168 atoms): 128 to 999 s each on 16 vCPUs (AMD EPYC, Intel Xeon).", "HSE06 single point, 4 runs (168 atoms): 721 to 1,553 s each on 16 vCPUs (AMD EPYC, Intel Xeon)."]}